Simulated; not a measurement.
{"material": "β-Al₀.₅Ga₁.₅O₃/β-AlGaO₃ on β-Al₀.₅Ga₁.₅O₃(010)", "family": "junctions of β-Ga₂O₃'s alloys", "design": {"substrate": "beta-Al0.5Ga1.5O3", "face": "010", "first": "beta-Al0.5Ga1.5O3", "second": "beta-AlGaO3"}, "junction": "β-Al₀.₅Ga₁.₅O₃/β-AlGaO₃ on β-Al₀.₅Ga₁.₅O₃(010)", "structure": "β-gallia", "substrate": "β-Al₀.₅Ga₁.₅O₃", "face": "(010)", "method": {"program": "dft", "version": "0.2.0 for most permittivities and relaxations of superlattices", "settings": "PAW at 520 eV. Each layer is relaxed in r²SCAN as a strained bulk crystal. Its band edges are those of a dielectric-dependent hybrid, which is PBE0 with its share of exact exchange set once to the inverse of the layer's electronic permittivity in r²SCAN. r²SCAN adds the shifts from a finer k-mesh and from spin–orbit coupling. The potentials at the atoms of an r²SCAN superlattice line up the two layers, whose middles are held while the interfaces relax, and the barriers are the mean of its two interfaces'."}, "check_against_measurements": {"summary": "The barrier for electrons was compared with 10 measured junctions of β-(Al,Ga)₂O₃ on β-Ga₂O₃ (Bhuiyan et al., 2020, 2021 and 2023; Wakabayashi et al., 2018), each a valence offset from photoemission plus measured gaps, with up to 52% Al, which was rounded to eighths. Its mean error was 0.07 eV in a value and 0.12 eV in a change between two junctions, but nine of the ten come from one laboratory and are uncertain by 0.15 to 0.2 eV, and four are on (100), which isn't offered here since its calculated value depends by up to 0.2 eV on where the alloy's cell is cut. The barrier for holes, on which the type of alignment rests, failed its check, and the face's effect, alloys with In or more Al, other substrates and the gaps are unchecked.", "properties": {"barrier for electrons": {"bar": "met", "least_change_taken_as_resolved": "0.2 eV"}}, "failed": {"barrier for holes": "an error in a change of 0.133 eV, against a bar of 0.06 and 0.125 for predicting no change"}}, "warnings": "An alloy is one small ordered cell, the interfaces are undoped, and the atoms don't vibrate. Whether a layer could be grown, or would relax its strain, separate or take another structure, is untested.", "definitions": "The barrier for electrons is the second layer's conduction edge less the first's, and that for holes is the first's valence edge less the second's. Of the four methods, the last is the result, and the only one that the check against measurements speaks of. The substrate only sets the lattice in the plane. Strain is positive under tension, against a lattice that in an alloy is interpolated linearly between calculated ones.", "barriers_from_the_first_layer_into_the_second_eV": {"r²SCAN": {"electrons": 0.567, "holes": -0.097}, "HSE06": {"electrons": 0.549, "holes": -0.062}, "dielectric-dependent hybrid": {"electrons": 0.616, "holes": 0.061}, "that hybrid with spin–orbit coupling": {"electrons": 0.616, "holes": 0.061}}, "calculated_alignment": "between straddling and staggered, as one barrier is under 0.1 eV", "layers": [{"material": "β-Al₀.₅Ga₁.₅O₃", "is_an_ordered_model_of_an_alloy": true, "strains_along_the_cell_vectors_in_the_plane_percent": [0.0, 0.0], "principal_strains_in_the_plane_percent": [-0.0, 0.0], "strain_along_the_growth_percent": -0.35, "mean_bonds_A": {"Al–O": 1.939, "Ga–O": 1.987, "Ga–O in tetrahedra": 1.842}, "electronic_permittivity_r2scan": 3.55, "share_of_exact_exchange": 0.282, "orbitals_of_the_edges_r2scan": {"valence": {"O 2p": 0.984, "Ga 3d": 0.011}, "conduction": {"O 2s": 0.308, "O 2p": 0.046, "Al 3s": 0.074, "Ga 4s": 0.559, "Ga 4p": 0.012}}, "gap_eV": {"r²SCAN": 3.394, "HSE06": 4.526, "dielectric-dependent hybrid": 5.583, "that hybrid with spin–orbit coupling": 5.583}, "structure_before_relaxing_A": {"symbols": ["O", "O", "O", "O", "O", "O", "O", "O", "O", "O", "O", "O", "Al", "Al", "Ga", "Ga", "Ga", "Ga", "Ga", "Ga"], "cell": [[5.761, 0.0, 0.0], [-2.910677, 11.787965, 0.0], [0.0, 0.0, 3.007]], "positions": [[0.153448, 1.945014, 0.0], [2.739896, 2.039318, 0.0], [0.036881, 5.846831, 0.0], [2.813442, 5.941134, 0.0], [0.110427, 9.748647, 0.0], [2.696875, 9.842951, 0.0], [4.26878, 0.047152, 1.5035], [1.565766, 3.854665, 1.5035], [4.152213, 3.948968, 1.5035], [-1.30189, 7.838997, 1.5035], [1.284557, 7.933301, 1.5035], [-1.418457, 11.740813, 1.5035], [2.962416, 4.007908, 0.0], [-0.112093, 7.780057, 0.0], [1.343246, 1.886074, 1.5035], [1.507077, 9.901891, 1.5035], [4.318034, 1.060917, 0.0], [-1.467711, 10.727048, 0.0], [-0.012373, 4.833066, 1.5035], [2.862695, 6.954899, 1.5035]]}, "structure_after_relaxing_A": {"symbols": ["O", "O", "O", "O", "O", "O", "O", "O", "O", "O", "O", "O", "Al", "Al", "Ga", "Ga", "Ga", "Ga", "Ga", "Ga"], "cell": [[5.761, 0.0, 0.0], [-2.910677, 11.787965, 0.0], [0.0, 0.0, 2.996331]], "positions": [[0.148571, 1.977294, -0.0], [2.762828, 2.112978, -0.0], [0.02595, 5.896006, -0.0], [2.824373, 5.89196, 0.0], [0.087495, 9.674987, 0.0], [2.701752, 9.810671, 0.0], [4.266325, 0.030011, 1.498166], [1.598847, 3.895765, 1.498166], [4.111105, 3.992489, 1.498166], [-1.260782, 7.795476, 1.498166], [1.251476, 7.8922, 1.498166], [-1.416002, 11.757954, 1.498166], [2.954173, 4.044732, -0.0], [-0.10385, 7.743233, 0.0], [1.365793, 1.907407, 1.498166], [1.48453, 9.880558, 1.498166], [4.314434, 1.085655, -0.0], [-1.464111, 10.702311, 0.0], [-0.021219, 4.838561, 1.498166], [2.871541, 6.949404, 1.498166]]}}, {"material": "β-AlGaO₃", "is_an_ordered_model_of_an_alloy": true, "strains_along_the_cell_vectors_in_the_plane_percent": [0.82, 0.92], "principal_strains_in_the_plane_percent": [0.81, 0.96], "strain_along_the_growth_percent": -1.18, "mean_bonds_A": {"Al–O": 1.934, "Ga–O in tetrahedra": 1.847}, "electronic_permittivity_r2scan": 3.35, "share_of_exact_exchange": 0.298, "orbitals_of_the_edges_r2scan": {"valence": {"O 2p": 0.981, "Ga 4p": 0.007}, "conduction": {"O 2s": 0.305, "O 2p": 0.06, "Al 3s": 0.196, "Ga 4s": 0.425, "Ga 4p": 0.013}}, "gap_eV": {"r²SCAN": 3.864, "HSE06": 5.013, "dielectric-dependent hybrid": 6.26, "that hybrid with spin–orbit coupling": 6.261}, "structure_before_relaxing_A": {"symbols": ["O", "O", "O", "O", "O", "O", "O", "O", "O", "O", "O", "O", "Al", "Al", "Al", "Al", "Ga", "Ga", "Ga", "Ga"], "cell": [[5.761, 0.0, 0.0], [-2.910677, 11.787965, 0.0], [0.0, 0.0, 2.958312]], "positions": [[0.153448, 1.945014, 0.0], [2.739896, 2.039318, 0.0], [0.036881, 5.846831, 0.0], [2.813442, 5.941134, 0.0], [0.110427, 9.748647, 0.0], [2.696875, 9.842951, 0.0], [4.26878, 0.047152, 1.479156], [1.565766, 3.854665, 1.479156], [4.152213, 3.948968, 1.479156], [-1.30189, 7.838997, 1.479156], [1.284557, 7.933301, 1.479156], [-1.418457, 11.740813, 1.479156], [2.962416, 4.007908, 0.0], [-0.112093, 7.780057, 0.0], [1.343246, 1.886074, 1.479156], [1.507077, 9.901891, 1.479156], [4.318034, 1.060917, 0.0], [-1.467711, 10.727048, 0.0], [-0.012373, 4.833066, 1.479156], [2.862695, 6.954899, 1.479156]]}, "structure_after_relaxing_A": {"symbols": ["O", "O", "O", "O", "O", "O", "O", "O", "O", "O", "O", "O", "Al", "Al", "Al", "Al", "Ga", "Ga", "Ga", "Ga"], "cell": [[5.761, 0.0, 0.0], [-2.910677, 11.787965, 0.0], [0.0, 0.0, 2.93893]], "positions": [[0.19654, 1.929838, 0.0], [2.729912, 2.069231, 0.0], [0.038425, 5.911523, 0.0], [2.811898, 5.876442, -0.0], [0.120411, 9.718734, -0.0], [2.653783, 9.858127, 0.0], [4.267237, -0.01754, 1.469465], [1.575749, 3.824751, 1.469465], [4.109122, 3.964144, 1.469465], [-1.258799, 7.823821, 1.469465], [1.274574, 7.963214, 1.469465], [-1.416914, 11.805506, 1.469465], [2.932264, 4.009838, 0.0], [-0.081942, 7.778127, 0.0], [1.373397, 1.884144, 1.469465], [1.476926, 9.903821, 1.469465], [4.32818, 1.07619, 0.0], [-1.477857, 10.711776, 0.0], [-0.022519, 4.817793, 1.469465], [2.872842, 6.970172, 1.469465]]}}], "superlattice": {"thicknesses_A": {"β-Al₀.₅Ga₁.₅O₃": 10.5, "β-AlGaO₃": 10.3}, "atoms_held": [2, 5, 9, 12, 16, 19, 22, 25, 29, 32, 36, 39, 44, 47, 50, 53, 58, 61, 64, 67, 71, 74, 78, 81, 85, 88, 93, 96, 100, 103, 107, 110, 113, 116, 121, 124, 127, 130, 135, 138], "structure_before_relaxing_A": {"symbols": ["O", "O", "O", "O", "O", "O", "O", "O", "O", "O", "O", "O", "O", "O", "O", "O", "O", "O", "O", "O", "O", "O", "O", "O", "O", "O", "O", "O", "O", "O", "O", "O", "O", "O", "O", "O", "O", "O", "O", "O", "O", "O", "Al", "Al", "Al", "Al", "Al", "Al", "Al", "Ga", "Ga", "Ga", "Ga", "Ga", "Ga", "Ga", "Ga", "Ga", "Ga", "Ga", "Ga", "Ga", "Ga", "Ga", "Ga", "Ga", "Ga", "Ga", "Ga", "Ga", "O", "O", "O", "O", "O", "O", "O", "O", "O", "O", "O", "O", "O", "O", "O", "O", "O", "O", "O", "O", "O", "O", "O", "O", "O", "O", "O", "O", "O", "O", "O", "O", "O", "O", "O", "O", "O", "O", "O", "O", "O", "O", "Al", "Al", "Al", "Al", "Al", "Al", "Al", "Al", "Al", "Al", "Al", "Al", "Al", "Al", "Ga", "Ga", "Ga", "Ga", "Ga", "Ga", "Ga", "Ga", "Ga", "Ga", "Ga", "Ga", "Ga", "Ga"], "cell": [[5.761, 0.0, 0.0], [-2.910677, 11.787965, 0.0], [0.0, 0.0, 20.773414]], "positions": [[0.148571, 1.977294, -0.0], [0.148571, 1.977294, 2.996331], [0.148571, 1.977294, 5.992662], [0.148571, 1.977294, 8.988993], [2.762828, 2.112978, 2.996331], [2.762828, 2.112978, 5.992662], [2.762828, 2.112978, 8.988993], [0.02595, 5.896006, -0.0], [0.02595, 5.896006, 2.996331], [0.02595, 5.896006, 5.992662], [0.02595, 5.896006, 8.988993], [2.824373, 5.89196, 2.996331], [2.824373, 5.89196, 5.992662], [2.824373, 5.89196, 8.988993], [0.087495, 9.674987, -0.0], [0.087495, 9.674987, 2.996331], [0.087495, 9.674987, 5.992662], [0.087495, 9.674987, 8.988993], [2.701752, 9.810671, 2.996331], [2.701752, 9.810671, 5.992662], [2.701752, 9.810671, 8.988993], [4.266325, 0.030011, 1.498166], [4.266325, 0.030011, 4.494497], [4.266325, 0.030011, 7.490828], [1.598847, 3.895765, 1.498166], [1.598847, 3.895765, 4.494497], [1.598847, 3.895765, 7.490828], [1.598847, 3.895765, 10.487159], [4.111105, 3.992489, 1.498166], [4.111105, 3.992489, 4.494497], [4.111105, 3.992489, 7.490828], [-1.260782, 7.795476, 1.498166], [-1.260782, 7.795476, 4.494497], [-1.260782, 7.795476, 7.490828], [-1.260782, 7.795476, 10.487159], [1.251476, 7.8922, 1.498166], [1.251476, 7.8922, 4.494497], [1.251476, 7.8922, 7.490828], [-1.416002, 11.757954, 1.498166], [-1.416002, 11.757954, 4.494497], [-1.416002, 11.757954, 7.490828], [-1.416002, 11.757954, 10.487159], [2.954173, 4.044732, -0.0], [2.954173, 4.044732, 2.996331], [2.954173, 4.044732, 5.992662], [2.954173, 4.044732, 8.988993], [-0.10385, 7.743233, 2.996331], [-0.10385, 7.743233, 5.992662], [-0.10385, 7.743233, 8.988993], [1.365793, 1.907407, 1.498166], [1.365793, 1.907407, 4.494497], [1.365793, 1.907407, 7.490828], [1.48453, 9.880558, 1.498166], [1.48453, 9.880558, 4.494497], [1.48453, 9.880558, 7.490828], [1.48453, 9.880558, 10.487159], [4.314434, 1.085655, -0.0], [4.314434, 1.085655, 2.996331], [4.314434, 1.085655, 5.992662], [4.314434, 1.085655, 8.988993], [-1.464111, 10.702311, 2.996331], [-1.464111, 10.702311, 5.992662], [-1.464111, 10.702311, 8.988993], [-0.021219, 4.838561, 1.498166], [-0.021219, 4.838561, 4.494497], [-0.021219, 4.838561, 7.490828], [2.871541, 6.949404, 1.498166], [2.871541, 6.949404, 4.494497], [2.871541, 6.949404, 7.490828], [2.871541, 6.949404, 10.487159], [0.19654, 1.929838, 11.956624], [0.19654, 1.929838, 14.895554], [0.19654, 1.929838, 17.834483], [2.729912, 2.069231, 11.956624], [2.729912, 2.069231, 14.895554], [2.729912, 2.069231, 17.834483], [2.729912, 2.069231, 0.0], [0.038425, 5.911523, 11.956624], [0.038425, 5.911523, 14.895554], [0.038425, 5.911523, 17.834483], [2.811898, 5.876442, 11.956624], [2.811898, 5.876442, 14.895554], [2.811898, 5.876442, 17.834483], [2.811898, 5.876442, 0.0], [0.120411, 9.718734, 11.956624], [0.120411, 9.718734, 14.895554], [0.120411, 9.718734, 17.834483], [2.653783, 9.858127, 11.956624], [2.653783, 9.858127, 14.895554], [2.653783, 9.858127, 17.834483], [2.653783, 9.858127, 0.0], [1.35656, 11.770425, 10.487159], [1.35656, 11.770425, 13.426088], [1.35656, 11.770425, 16.365018], [1.35656, 11.770425, 19.303949], [1.575749, 3.824751, 13.426088], [1.575749, 3.824751, 16.365018], [1.575749, 3.824751, 19.303949], [4.109122, 3.964144, 10.487159], [4.109122, 3.964144, 13.426088], [4.109122, 3.964144, 16.365018], [4.109122, 3.964144, 19.303949], [-1.258799, 7.823821, 13.426088], [-1.258799, 7.823821, 16.365018], [-1.258799, 7.823821, 19.303949], [1.274574, 7.963214, 10.487159], [1.274574, 7.963214, 13.426088], [1.274574, 7.963214, 16.365018], [1.274574, 7.963214, 19.303949], [1.493763, 0.017541, 13.426088], [1.493763, 0.017541, 16.365018], [1.493763, 0.017541, 19.303949], [2.932264, 4.009838, 11.956624], [2.932264, 4.009838, 14.895554], [2.932264, 4.009838, 17.834483], [-0.081942, 7.778127, 11.956624], [-0.081942, 7.778127, 14.895554], [-0.081942, 7.778127, 17.834483], [-0.081942, 7.778127, 0.0], [1.373397, 1.884144, 10.487159], [1.373397, 1.884144, 13.426088], [1.373397, 1.884144, 16.365018], [1.373397, 1.884144, 19.303949], [1.476926, 9.903821, 13.426088], [1.476926, 9.903821, 16.365018], [1.476926, 9.903821, 19.303949], [4.32818, 1.07619, 11.956624], [4.32818, 1.07619, 14.895554], [4.32818, 1.07619, 17.834483], [-1.477857, 10.711776, 11.956624], [-1.477857, 10.711776, 14.895554], [-1.477857, 10.711776, 17.834483], [-1.477857, 10.711776, 0.0], [-0.022519, 4.817793, 10.487159], [-0.022519, 4.817793, 13.426088], [-0.022519, 4.817793, 16.365018], [-0.022519, 4.817793, 19.303949], [2.872842, 6.970172, 13.426088], [2.872842, 6.970172, 16.365018], [2.872842, 6.970172, 19.303949]]}, "structure_after_relaxing_A": {"symbols": ["O", "O", "O", "O", "O", "O", "O", "O", "O", "O", "O", "O", "O", "O", "O", "O", "O", "O", "O", "O", "O", "O", "O", "O", "O", "O", "O", "O", "O", "O", "O", "O", "O", "O", "O", "O", "O", "O", "O", "O", "O", "O", "Al", "Al", "Al", "Al", "Al", "Al", "Al", "Ga", "Ga", "Ga", "Ga", "Ga", "Ga", "Ga", "Ga", "Ga", "Ga", "Ga", "Ga", "Ga", "Ga", "Ga", "Ga", "Ga", "Ga", "Ga", "Ga", "Ga", "O", "O", "O", "O", "O", "O", "O", "O", "O", "O", "O", "O", "O", "O", "O", "O", "O", "O", "O", "O", "O", "O", "O", "O", "O", "O", "O", "O", "O", "O", "O", "O", "O", "O", "O", "O", "O", "O", "O", "O", "O", "O", "Al", "Al", "Al", "Al", "Al", "Al", "Al", "Al", "Al", "Al", "Al", "Al", "Al", "Al", "Ga", "Ga", "Ga", "Ga", "Ga", "Ga", "Ga", "Ga", "Ga", "Ga", "Ga", "Ga", "Ga", "Ga"], "cell": [[5.761, 0.0, 0.0], [-2.910677, 11.787965, 0.0], [0.0, 0.0, 20.773414]], "positions": [[0.172015, 1.951221, -0.05077], [0.148701, 1.978522, 2.991205], [0.148571, 1.977294, 5.992662], [0.184917, 1.962776, 9.045011], [2.758617, 2.110755, 2.994826], [2.762828, 2.112978, 5.992662], [2.746086, 2.09987, 9.027951], [0.031593, 5.904353, 0.018002], [0.026471, 5.900223, 2.998468], [0.02595, 5.896006, 5.992662], [0.02703, 5.897075, 8.980629], [2.823888, 5.887802, 2.998523], [2.824373, 5.89196, 5.992662], [2.819195, 5.880453, 8.977937], [0.10505, 9.698732, -0.032398], [0.091477, 9.677451, 2.99492], [0.087495, 9.674987, 5.992662], [0.091102, 9.687218, 8.983696], [2.701334, 9.809523, 2.991027], [2.701752, 9.810671, 5.992662], [2.715377, 9.821097, 8.988959], [4.269689, 0.038667, 1.502571], [4.266325, 0.030011, 4.494497], [4.275629, 0.04383, 7.496364], [1.59443, 3.884069, 1.497476], [1.598847, 3.895765, 4.494497], [1.596339, 3.889003, 7.492141], [1.580709, 3.838029, 10.47495], [4.112004, 3.977898, 1.504097], [4.111105, 3.992489, 4.494497], [4.112446, 3.97657, 7.490746], [-1.261663, 7.810108, 1.504025], [-1.260782, 7.795476, 4.494497], [-1.261528, 7.794877, 7.485983], [-1.26172, 7.809957, 10.466711], [1.25563, 7.903941, 1.497371], [1.251476, 7.8922, 4.494497], [1.25269, 7.896758, 7.490755], [-1.419817, 11.749728, 1.502557], [-1.416002, 11.757954, 4.494497], [-1.410362, 11.764877, 7.482877], [-1.412566, 11.811165, 10.469403], [2.942315, 4.026182, 0.016823], [2.951545, 4.03651, 2.999645], [2.954173, 4.044732, 5.992662], [2.944136, 4.028079, 8.982281], [-0.101083, 7.751779, 2.999382], [-0.10385, 7.743233, 5.992662], [-0.099912, 7.75328, 8.977396], [1.354198, 1.893762, 1.481851], [1.365793, 1.907407, 4.494497], [1.358475, 1.904478, 7.504386], [1.495824, 9.894488, 1.481513], [1.48453, 9.880558, 4.494497], [1.48849, 9.891839, 7.495976], [1.500247, 9.899162, 10.48955], [4.319983, 1.080791, -0.005116], [4.312436, 1.089914, 2.999821], [4.314434, 1.085655, 5.992662], [4.327619, 1.109241, 8.99093], [-1.462522, 10.698662, 2.999914], [-1.464111, 10.702311, 5.992662], [-1.454607, 10.726981, 8.991681], [-0.023761, 4.836088, 1.507391], [-0.021219, 4.838561, 4.494497], [-0.024497, 4.835999, 7.487015], [2.873967, 6.952201, 1.507329], [2.871541, 6.949404, 4.494497], [2.870088, 6.951325, 7.488083], [2.875128, 6.951458, 10.463748], [0.20798, 1.938171, 11.958279], [0.19654, 1.929838, 14.895554], [0.19601, 1.928906, 17.827953], [2.732952, 2.080081, 11.952078], [2.729912, 2.069231, 14.895554], [2.731913, 2.071102, 17.832915], [2.745843, 2.090825, -0.032335], [0.033947, 5.901219, 11.945615], [0.038425, 5.911523, 14.895554], [0.037888, 5.907729, 17.837107], [2.812464, 5.877114, 11.947871], [2.811898, 5.876442, 14.895554], [2.812319, 5.880372, 17.837026], [2.817874, 5.883893, 0.017996], [0.104287, 9.706322, 11.994492], [0.120411, 9.718734, 14.895554], [0.118016, 9.71721, 17.832899], [2.690642, 9.847235, 12.011786], [2.653783, 9.858127, 14.895554], [2.654052, 9.859233, 17.828112], [2.678532, 9.836777, -0.050814], [1.358858, 11.822351, 10.468645], [1.35969, 11.776219, 13.418644], [1.35656, 11.770425, 16.365018], [1.352932, 11.763042, 19.307767], [1.576961, 3.828648, 13.42625], [1.575749, 3.824751, 16.365018], [1.578239, 3.8351, 19.302808], [4.107776, 3.978796, 10.466983], [4.108746, 3.963806, 13.421051], [4.109122, 3.964144, 16.365018], [4.107765, 3.978122, 19.31022], [-1.257381, 7.808443, 13.42514], [-1.258799, 7.823821, 16.365018], [-1.257574, 7.81003, 19.310413], [1.257959, 7.906634, 10.471811], [1.273265, 7.957261, 13.426856], [1.274574, 7.963214, 16.365018], [1.271706, 7.953087, 19.302813], [1.501439, 0.029792, 13.431159], [1.493763, 0.017541, 16.365018], [1.497161, 0.025633, 19.307947], [2.935454, 4.019355, 11.94574], [2.932264, 4.009838, 14.895554], [2.934164, 4.018229, 17.837536], [-0.091218, 7.762575, 11.949356], [-0.081942, 7.778127, 14.895554], [-0.083715, 7.770085, 17.837777], [-0.09262, 7.761017, 0.016873], [1.385657, 1.903396, 10.49119], [1.37682, 1.893702, 13.431136], [1.373397, 1.884144, 16.365018], [1.380779, 1.896667, 19.286986], [1.473082, 9.900713, 13.440008], [1.476926, 9.903821, 16.365018], [1.469029, 9.89167, 19.287161], [4.335916, 1.098581, 11.959198], [4.32818, 1.07619, 14.895554], [4.328846, 1.073571, 17.837196], [-1.462769, 10.733491, 11.958084], [-1.477857, 10.711776, 14.895554], [-1.478935, 10.715438, 17.837341], [-1.469636, 10.707405, -0.005095], [-0.019571, 4.820237, 10.464316], [-0.023374, 4.819592, 13.423072], [-0.022519, 4.817793, 16.365018], [-0.020753, 4.820664, 19.313363], [2.870173, 6.967198, 13.42187], [2.872842, 6.970172, 16.365018], [2.870882, 6.967646, 19.313379]]}}, "run_times": ["r²SCAN relaxation of a strained layer in the DFT code, 2 runs (20 atoms): 26 to 35 s each on 16 vCPUs (AMD EPYC, Intel Xeon).", "r²SCAN bands and permittivity of a strained layer in the DFT code, 2 runs (20 atoms): 60 to 75 s each on 16 vCPUs (AMD EPYC).", "r²SCAN, HSE06, dielectric-dependent hybrid and spin–orbit levels of a strained layer in the DFT code, 2 runs (20 atoms): 65 to 84 s each on 16 vCPUs (AMD EPYC, Intel Xeon).", "r²SCAN relaxation of the superlattice (140 atoms): 79 s on 16 vCPUs (AMD EPYC)."]}